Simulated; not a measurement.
{"property": "adsorption energy", "adsorbate": "Ti(OiPr)4", "adsorbate_name": "tetraisopropoxotitanium", "adsorbate_formula": "C12H28O4Ti", "surface": "TiN(111), with a full layer of O in the places of the next N", "series": ["Adsorption of Ti(OiPr)4 on TiN(111), changing how the surface is ended"], "definition": "The energy of the slab with one adsorbate, less those of the relaxed clean slab and the free adsorbate, so that a negative one means binding. It has no zero-point, thermal or spin–orbit term.", "method": "Plane-wave PAW DFT, with a dipole correction and Gaussian smearing of 0.2 eV, extrapolated to none. r²SCAN+rVV10 relaxed the slabs at a cutoff of 570 eV with a shifted 2×2 mesh, and their energies are single points with a shifted 3×3 mesh. rev-vdW-DF2 and vdW-DF2 each relaxed the lowest structure and its references again, with no search of its own (so a looser form may be lower in it) and with the slab scaled to its own lattice, at 510 eV (570 for vdW-DF2). The free adsorbate is in a box, at Γ with 0.01 eV of smearing, relaxed from a conformer that the learned potential OrbMol chose. The DFT code's cutoffs are the middle of a smooth edge, and its single points have its search for lower electronic states. The slab's runs have no spin, and that with the adsorbate was tested for a magnetic state.", "slab": "The slab was cut from the bulk crystal, with 7 atomic layers, of which 4 are Ti. The lowest 3 are held at the bulk's places. A held layer of O covers its back. Its pattern was then repeated in a wider cell. Its cell has 76 Ti, 57 N and 38 O, and one adsorbate on one side, which is 0.68 per nm².", "search": "The learned potential PET-MAD with D3 and another learned potential proposed poses from 240 starts and 48 further moves. DFT took a few steps in 10 trials, and went on to relax 5. The search was for the whole molecule, and didn't look for its reactions, whose products may lie much lower. Starts were put in contact, so a barrier may lie between the gas and a structure here.", "known_errors": "This sort of face wasn't checked against measurements. On others r²SCAN+rVV10 mostly bound small adsorbates too strongly, with mean errors of 23% for atoms, radicals and CO on bare metals, 31% for other molecules there and 41% on bare conducting compounds. Against the RPA on its own structures, on Cu, Ru, Mo and TiN, r²SCAN+rVV10 bound molecules more strongly by 0.42 eV on average (44%, in 38 cases), and atoms and radicals by 0.45 eV (12%, in 17). rev-vdW-DF2 did so by 21% and 13%. In 70 random cases, two searches that were at least as thorough as this one differed by over 0.05 eV in five (by up to 1.2 eV, or about 50%), and in a sixth only one of them found a minimum with the molecule whole. So a lower structure is missed in a few per cent or more. In 25 cases, 1.3 to 2 times the area moved the energy by 0.02 eV on average (1%), and 0.19 at most. On ten metallic faces two more held layers moved CO's and O's energies by 0.06 eV on average (2%), and by 0.13 at most.", "notes": ["The full, ordered layer is an idealised ending."], "adsorption_energy_eV": {"r²SCAN+rVV10": -2.09, "rev-vdW-DF2": -1.82, "vdW-DF2": -2.42}, "agreement": "The 3 functionals agree on the sign. They span 0.60 eV, or 29% of r²SCAN+rVV10's value.", "in_r²SCAN+rVV10": {"geometry": {"about": "A bond here is a distance within 0.4 Å of the sum of two covalent radii, or 0.3 Å with H.", "binding": "2 of its O are each bonded to 1 Ti of the surface. Within the slab 3 Ti–N bonds opened.", "bonds_to_the_surface": {"adsorbate O (which had bonds to 1 C and 1 Ti) to surface Ti (which had 3 N and 3 O among its neighbours)": {"ang": [2.13, 2.14], "bond_index_ICOBI": [0.36, 0.35]}}, "height_of_its_lowest_O_over_the_outermost_O_ang": 2.48, "its_most_changed_bonds_free_and_adsorbed_ang": {"Ti–O": [[1.801, 1.873], [1.814, 1.871], [1.796, 1.755], [1.806, 1.785]], "C–O": [[1.412, 1.461], [1.413, 1.461], [1.41, 1.447], [1.413, 1.426]], "C–H": [[1.099, 1.086], [1.099, 1.087], [1.099, 1.09], [1.093, 1.096]]}, "largest_move_in_the_slab_but_for_H_ang": {"Ti": 1.76}, "shortest_distance_to_its_periodic_images_ang": 4.48}, "parts_of_the_energy_eV": {"straining_the_slab": 1.76, "straining_the_adsorbate": 0.63, "between_its_periodic_images_without_the_slab": -0.02, "joining_the_two_in_those_shapes": -4.46}, "rVV10's_term_within_the_whole_eV": -0.84, "bader_charges_e": {"net_on_the_adsorbate's_atoms": 0.16, "at_its_closest_bonds_before_and_after": {"adsorbate O (which had bonds to 1 C and 1 Ti)": [-1.17, -1.19], "surface Ti (which had 3 N and 3 O among its neighbours)": [2.09, 2.25]}}, "dipole_of_the_free_adsorbate_debye": 1.78, "work_function_clean_and_covered_eV": [5.63, 3.2], "d_band_centre_of_the_clean_site_from_the_fermi_level_eV": {"Ti": 0.69}, "other_relaxed_structures": [{"binding": "1 of its O is bonded to 1 Ti of the surface. Within the slab 3 Ti–N bonds opened.", "closest_bonds": ["adsorbate O (which had bonds to 1 C and 1 Ti) to surface Ti (which had 3 N and 3 O among its neighbours), 1.92 Å"], "energy_from_the_same_zero_eV": -2.05}], "structure": {"about": "In Å, from the slab's nearest atom, with z along the outward normal.", "cell_ang": [[13.02, 0.0, 0.0], [-6.51, 11.276, 0.0], [0.0, 0.0, 33.0]], "adsorbate": ["Ti -0.65 0.87 2.85", "C -3.94 3.04 2.32", "C -2.46 3.23 2.06", "C -1.97 4.62 2.41", "O -1.72 2.26 2.83", "H -4.25 2.03 2.03", "H -4.17 3.20 3.37", "H -4.51 3.74 1.71", "H -2.24 3.02 1.01", "H -2.16 4.84 3.46", "H -0.90 4.71 2.21", "H -2.48 5.35 1.79", "C -1.26 -2.78 2.45", "C -2.08 -1.65 1.88", "C -3.24 -1.22 2.74", "O -1.20 -0.49 1.68", "H -0.44 -3.04 1.77", "H -0.86 -2.53 3.43", "H -1.89 -3.67 2.54", "H -2.45 -1.91 0.89", "H -3.78 -0.40 2.26", "H -3.94 -2.05 2.86", "H -2.91 -0.90 3.73", "C -1.88 0.55 6.26", "C -0.42 0.70 5.88", "C 0.10 2.11 6.13", "O -0.24 0.37 4.51", "H -2.03 0.77 7.31", "H -2.49 1.23 5.67", "H -2.22 -0.47 6.07", "H 0.18 -0.02 6.45", "H -0.47 2.83 5.55", "H 1.15 2.18 5.86", "H 0.00 2.37 7.19", "C 2.97 0.64 2.65", "C 2.13 1.62 1.87", "C 1.97 2.98 2.51", "O 0.80 1.05 1.68", "H 3.99 1.03 2.76", "H 3.04 -0.32 2.13", "H 2.56 0.47 3.65", "H 2.55 1.74 0.88", "H 2.95 3.45 2.62", "H 1.35 3.62 1.89", "H 1.53 2.90 3.51"], "nearest_atoms_of_the_slab": ["Ti 0.00 0.00 0.00", "O 4.13 1.94 -0.82", "O -3.05 -3.40 -0.82", "O 1.70 0.13 -0.71", "O -1.34 4.31 -0.83", "O -3.74 2.53 -0.83", "O -3.39 -0.43 -0.80", "O -0.62 -1.59 -0.72", "O 1.39 3.12 -0.81", "O -1.00 1.34 -0.68", "Ti 2.37 1.71 -1.85", "Ti -2.33 -1.78 -1.85", "O -0.31 -4.59 -0.82", "O -4.07 5.49 -0.82", "Ti -3.04 4.09 -1.75", "O -6.48 3.72 -0.82", "O -1.69 7.27 -0.82", "O 4.48 -1.03 -0.82", "Ti -0.29 2.90 -1.84", "Ti -2.69 1.12 -1.84", "O 2.08 -2.81 -0.80", "O -6.15 0.74 -0.82", "O 1.06 6.09 -0.82", "Ti 0.38 -2.96 -1.83", "O -5.79 -2.21 -0.82", "O 3.79 4.91 -0.82", "Ti 2.08 4.67 -1.73", "Ti 5.14 0.55 -1.71", "N 0.73 1.60 -3.05", "N -1.74 -0.24 -3.05", "N 1.10 -1.48 -3.05"]}}, "as_the_other_functionals_relaxed_it": {"rev-vdW-DF2": {"lattice_longer_by_percent": 0.1, "bond_from_its_O_to_Ti_ang": 2.15}, "vdW-DF2": {"lattice_longer_by_percent": 2.5, "bond_from_its_O_to_Ti_ang": 2.19}}, "orbital_levels_from_the_vacuum_eV": {"about": "An empty level within 1.2 eV of the vacuum is left out.", "r²SCAN+rVV10": {"free_adsorbate": {"highest_filled": -6.15, "lowest_empty": -1.46}}}, "runs_below": "They are those on the slab with its adsorbate, and any that ran out of memory. The references' had like inputs, and are left out with their warnings. The first steps were stopped after six on purpose, which the DFT code can call a failure.", "run_times": ["relaxations with a learned potential, and not DFT (216 atoms): 64 s on one shared H100.", "search for poses with the learned potential PET-MAD-S 1.6.0 and D3 (216 atoms): 4,308 s on 16 vCPUs (AMD EPYC).", "run in the DFT code that needed more memory, 10 runs: 175 to 677 s each on 8 vCPUs (AMD EPYC, Intel Xeon).", "r²SCAN+rVV10 first steps from several poses in the DFT code, 3 runs (216 atoms): 917 to 3,012 s each on 16 vCPUs (Intel Xeon).", "r²SCAN+rVV10 relaxation, 5 runs (216 atoms): 556 to 2,227 s each on 16 vCPUs (AMD EPYC, Intel Xeon).", "r²SCAN+rVV10 single point (216 atoms): 2,044 s on 60 vCPUs (Intel Xeon).", "r²SCAN+rVV10 single point, 2 runs (216 atoms): 656 to 1,028 s each on 32 vCPUs (Intel Xeon).", "rev-vdW-DF2 relaxation (216 atoms): 458 s on 16 vCPUs (AMD EPYC).", "rev-vdW-DF2 single point (216 atoms): 191 s on 32 vCPUs (Intel Xeon).", "vdW-DF2 relaxation (216 atoms): 927 s on 16 vCPUs (Intel Xeon).", "vdW-DF2 single point (216 atoms): 240 s on 32 vCPUs (Intel Xeon).", "run in the DFT code that needed more memory: 967 s on 16 vCPUs (AMD EPYC)."]}